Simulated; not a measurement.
{"formula": "YTaO4", "space_group": "C2/c", "property": "elastic stiffness", "method": {"name": "r²SCAN, from the stresses under strains of about 1% with the atoms relaxed, at 0 K", "program": "dft", "known_error": "In our tests of r²SCAN on semiconductors and insulators without moments, the bulk modulus was typically 6% from the measured one (167 crystals), and the shear modulus 4%, mostly too high (57)."}, "notes": ["The constants are the independent ones, in Voigt's notation, with x along a and y in the plane of a and b.", "The first three moduli are a polycrystal's, as Hill's means of Reuss's and Voigt's bounds, and they give the sound speeds and the Debye temperature. The hydrostatic bulk modulus is a single crystal's, in the limit of zero pressure. The minimum conductivity is Cahill's estimate of what vibrations alone would carry in the same solid fully disordered, at high temperature, and isn't the crystal's.", "An elastically stable crystal can still have unstable vibrations.", "The values leave out spin–orbit coupling.", "The remaining notes are on the crystal's structure and ground state.", "In a wide-gap oxide of Ti, V, Nb, Ta, Mo or W, the gap in r²SCAN is typically 0 to 15% below the measured edge of absorption, by our tests."], "values": {"bulk_modulus_GPa": 163, "shear_modulus_GPa": 76.9, "young_modulus_GPa": 199, "poisson_ratio": 0.3, "elastically_stable": true, "elastic_constants_GPa": {"C11": 290, "C12": 84.7, "C13": 150, "C22": 243, "C23": 96.9, "C33": 295, "C44": 66.2, "C55": 95.7, "C66": 67.3, "C15": 10.9, "C25": -6.4, "C35": -23.3, "C46": -5.9}, "density_g_per_cm3": 7.53, "hydrostatic_bulk_modulus_GPa": 161, "bulk_modulus_bounds_GPa": [161, 166], "shear_modulus_bounds_GPa": [74.9, 78.9], "universal_anisotropy_index": 0.3, "bulk_over_shear_modulus": 2.12, "young_moduli_along_x_y_z_GPa": [202, 206, 197], "linear_compressibilities_along_x_y_z_per_TPa": [1.79, 2.87, 1.57], "longitudinal_sound_speed_km_per_s": 5.94, "transverse_sound_speed_km_per_s": 3.19, "mean_sound_speed_km_per_s": 3.57, "debye_temperature_K": 461, "minimum_lattice_thermal_conductivity_W_per_m_K": 1.3}, "measured": ["The measured hardness is 4.5 GPa, a Vickers hardness, by indentation, on a sintered polycrystal that isn't fully dense (Ruan et al., Metals, 2025).", "A hardness depends on the load, and on the sample's defects and grain size.", "Measured on YTaO4 (P2/c): Young's modulus 182 GPa (film, nanoindentation).", "Measured on YTaO4 (phase not stated): density 7.5 g/cm³ (Nb-activated phosphor).", "Measured: mean speed of sound 2.948 km/s (polycrystal, ultrasonic pulse echo)."], "structure": {"cell": {"a": 6.991, "b": 10.968, "c": 5.06, "beta": 130.66}, "sites": [["Y", "4e", 0, 0.1315, 0.25], ["Ta", "4e", 0, 0.6019, 0.25], ["O", "8f", 0.1575, 0.2903, 0.6608], ["O", "8f", 0.2426, 0.4685, 0.2117]], "relaxed_in": "r²SCAN", "starting_structure": "a calculated one from the Materials Project"}, "ground_state": {"method": "r²SCAN", "program": "dft", "energy_above_hull_meV_per_atom": 0, "magnetic_order": "none"}, "run_times": {"this_property": ["r²SCAN relaxation in a fixed cell for the elastic constants, 9 runs (12 atoms, 144 k-points): from 3 s (1 step) to 55 s (7 steps) on 16 vCPUs, summing to 3.6 min."]}}